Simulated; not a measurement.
{"series": "A free film of a compound in the phase cubic P-43m (the rhombohedral R3m phase before any strain) with (111) faces, 5 layers of cations thick, at its crystal's own lattice, with 2 × (O replaced by NH) on each face of the cell", "what_changes": "the compound", "about": "These values are gathered from the members' own records, and the series may have further members that aren't given here. A pair of members is compared in the methods that have both. The methods disagree on it if two put it in opposite orders, each by more than any stated margin, and it's otherwise too close to tell if one is within that margin. Signs are counted likewise. A percentage is null where the mean size is within the margin. Agreement between methods doesn't show that they're right.", "quantities": [{"quantity": "the film's energy over the compound's usual crystal, against free NH3 and H2O at 0 K, in meV per cation", "methods_and_checks": ["Single points, in VASP unless another code is named, on r²SCAN+rVV10 structures that the learned potential PET-MAD searched, at 0 K with static nuclei. One-shot HSE06 is HSE06's energy and levels on r²SCAN+rVV10's orbitals, without self-consistency. It hasn't been checked against measurements. A search with twice the effort, from another seed, found a lower form, by over 0.02 J/m², in 3 of 34 films with an ending or moved ions that keep their phase. The largest gain was 0.09 J/m², or 8% of their mean surface energy. The records give the forms so found, but a film with no such start may have missed as much."], "members": [{"member": "HfO2", "note": "It has left its phase, as it was cut, and its middle fits the polar orthorhombic (Pca2₁) crystal. Its cut leaves two unlike faces.", "r²SCAN+rVV10": 740.6, "r²SCAN": 693.2, "PBEsol": 643.8, "LDA": 695.2, "one-shot HSE06": 645.4}, {"member": "ZrO2", "note": "It has left its phase, as it was cut, and its middle fits the tetragonal (P4₂/nmc) crystal. Its cut leaves two unlike faces.", "r²SCAN+rVV10": 672.9, "r²SCAN": 636.3, "PBEsol": 602.8, "LDA": 638.5, "one-shot HSE06": 613.2}], "agreement": {"margin": 3.0, "all methods": {"on_each_member's_sign": {"agree": 2, "disagree": 0}, "on_each_pair's_order": {"agree": 1, "disagree": 0}}, "r²SCAN against r²SCAN+rVV10": {"on_each_member's_sign": {"agree": 2, "disagree": 0}, "on_each_pair's_order": {"agree": 1, "disagree": 0}, "mean_difference": -42.0, "mean_absolute_difference_as_percent_of_the_mean_size": 5.9, "mean_absolute_difference_in_changes_between_members_as_percent_of_their_mean_size": 16.0}, "PBEsol against r²SCAN+rVV10": {"on_each_member's_sign": {"agree": 2, "disagree": 0}, "on_each_pair's_order": {"agree": 1, "disagree": 0}, "mean_difference": -83.5, "mean_absolute_difference_as_percent_of_the_mean_size": 11.8, "mean_absolute_difference_in_changes_between_members_as_percent_of_their_mean_size": 39.4}, "LDA against r²SCAN+rVV10": {"on_each_member's_sign": {"agree": 2, "disagree": 0}, "on_each_pair's_order": {"agree": 1, "disagree": 0}, "mean_difference": -39.9, "mean_absolute_difference_as_percent_of_the_mean_size": 5.6, "mean_absolute_difference_in_changes_between_members_as_percent_of_their_mean_size": 16.2}, "one-shot HSE06 against r²SCAN+rVV10": {"on_each_member's_sign": {"agree": 2, "disagree": 0}, "on_each_pair's_order": {"agree": 1, "disagree": 0}, "mean_difference": -77.4, "mean_absolute_difference_as_percent_of_the_mean_size": 11.0, "mean_absolute_difference_in_changes_between_members_as_percent_of_their_mean_size": 52.4}}}, {"quantity": "the film's gap, in eV", "methods_and_checks": ["Single points, in VASP unless another code is named, on r²SCAN+rVV10 structures that the learned potential PET-MAD searched, at 0 K with static nuclei. One-shot HSE06 is HSE06's energy and levels on r²SCAN+rVV10's orbitals, without self-consistency. The crystals' ionisation energies in HSE06, one-shot or self-consistent, against 9 from photoemission on oxides and GaN: 7% off on average (our mark is 10%), and 3 are too large in size; the changes between them are 71% off (mark 50%), and 24 of 27 go the right way. This missed our marks. A search with twice the effort, from another seed, found a lower form, by over 0.02 J/m², in 3 of 34 films with an ending or moved ions that keep their phase. The largest gain was 0.09 J/m², or 8% of their mean surface energy. The records give the forms so found, but a film with no such start may have missed as much. With hydrogen on the faces, the levels depend on which of several nearly tied arrangements is lowest. In 33 of our first 94 watered films with several forms, those within 0.1 eV of each other differed by over 0.5 eV in the vacuum's step, and by up to 1.9 eV, or 30% of an ionisation energy. One-shot gaps are wider than self-consistent ones by 10% in TiO2, 32% in CeO2, and within 5% of them in our other compounds that had both."], "members": [{"member": "HfO2", "note": "It has left its phase, as it was cut, and its middle fits the polar orthorhombic (Pca2₁) crystal. Its cut leaves two unlike faces.", "r²SCAN+rVV10": 2.78, "one-shot HSE06": 3.8}, {"member": "ZrO2", "note": "It has left its phase, as it was cut, and its middle fits the tetragonal (P4₂/nmc) crystal. Its cut leaves two unlike faces.", "r²SCAN+rVV10": 3.48, "one-shot HSE06": 4.53}], "agreement": {"margin": 0.05, "one-shot HSE06 against r²SCAN+rVV10": {"on_each_member's_sign": {"agree": 2, "disagree": 0}, "on_each_pair's_order": {"agree": 1, "disagree": 0}, "mean_difference": 1.04, "mean_absolute_difference_as_percent_of_the_mean_size": 33.1, "mean_absolute_difference_in_changes_between_members_as_percent_of_their_mean_size": 4.3}}}, {"quantity": "the energy of the change from the bare film, against free NH3 and H2O at 0 K, in eV for each (O replaced by NH)", "methods_and_checks": ["Single points, in VASP unless another code is named, on r²SCAN+rVV10 structures that the learned potential PET-MAD searched, at 0 K with static nuclei. One-shot HSE06 is HSE06's energy and levels on r²SCAN+rVV10's orbitals, without self-consistency. It hasn't been checked against measurements. A search with twice the effort, from another seed, found a lower form, by over 0.02 J/m², in 3 of 34 films with an ending or moved ions that keep their phase. The largest gain was 0.09 J/m², or 8% of their mean surface energy. The records give the forms so found, but a film with no such start may have missed as much."], "members": [{"member": "HfO2", "note": "It has left its phase, as it was cut, and its middle fits the polar orthorhombic (Pca2₁) crystal. Its cut leaves two unlike faces.", "r²SCAN+rVV10": 0.886, "r²SCAN": 0.872, "PBEsol": 0.81, "LDA": 0.866, "one-shot HSE06": 0.745}, {"member": "ZrO2", "note": "It has left its phase, as it was cut, and its middle fits the tetragonal (P4₂/nmc) crystal. Its cut leaves two unlike faces.", "r²SCAN+rVV10": 0.961, "r²SCAN": 0.982, "PBEsol": 0.917, "LDA": 0.943, "one-shot HSE06": 0.903}], "agreement": {"margin": 0.03, "all methods": {"on_each_member's_sign": {"agree": 2, "disagree": 0}, "on_each_pair's_order": {"agree": 1, "disagree": 0}}, "r²SCAN against r²SCAN+rVV10": {"on_each_member's_sign": {"agree": 2, "disagree": 0}, "on_each_pair's_order": {"agree": 1, "disagree": 0}, "mean_difference": 0.0035, "mean_absolute_difference_as_percent_of_the_mean_size": 1.9, "mean_absolute_difference_in_changes_between_members_as_percent_of_their_mean_size": 46.7}, "PBEsol against r²SCAN+rVV10": {"on_each_member's_sign": {"agree": 2, "disagree": 0}, "on_each_pair's_order": {"agree": 1, "disagree": 0}, "mean_difference": -0.06, "mean_absolute_difference_as_percent_of_the_mean_size": 6.5, "mean_absolute_difference_in_changes_between_members_as_percent_of_their_mean_size": 42.7}, "LDA against r²SCAN+rVV10": {"on_each_member's_sign": {"agree": 2, "disagree": 0}, "on_each_pair's_order": {"agree": 1, "disagree": 0}, "mean_difference": -0.019, "mean_absolute_difference_as_percent_of_the_mean_size": 2.1, "mean_absolute_difference_in_changes_between_members_as_percent_of_their_mean_size": 2.7}, "one-shot HSE06 against r²SCAN+rVV10": {"on_each_member's_sign": {"agree": 2, "disagree": 0}, "on_each_pair's_order": {"agree": 1, "disagree": 0}, "mean_difference": -0.0995, "mean_absolute_difference_as_percent_of_the_mean_size": 10.8, "mean_absolute_difference_in_changes_between_members_as_percent_of_their_mean_size": 110.7}}}]}